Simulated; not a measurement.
{"formula": "SrIr2Sb2", "space_group": "P2_1/m", "property": "relaxed structure and formation energy", "method": {"name": "r²SCAN", "program": "our DFT code", "known_error": "On compounds other than oxides and halides in our tests, it missed measured formation enthalpies by 0.06 eV per atom and volumes by 1.6% on average. Its competing phases and elements may have used any of our builds. Put on one zero, their energies agreed within 0.13 meV per atom in nine of ten, but about one magnetic run in fifty ended in another state."}, "notes": ["DFT took every step of the relaxation. No distortion of lower symmetry was looked for, except any that an order of spins or orbitals brings, so the crystal may be unstable against one.", "The values with spin–orbit coupling rest on a further run, with no atom moved. All the others leave it out. In our tests on six compounds, our DFT code and VASP differed by 0.01 eV per atom on average in the coupling's effect on the formation energy.", "The hull is built from a list of measured and predicted phases of these elements, in the same method. Most of those were relaxed by a learned potential and then loosely by DFT, which in a few left the potential's cell as it was.", "In our tests the cohesive energies of 22 transition metals missed by 0.4 eV per atom on average, and a compound carries its elements' errors in proportion.", "The states at the Fermi level are averaged over about 0.1 eV.", "A label such as Ir1 counts that element's sites, in the structure's order.", "The formation energy is relative to fcc Sr (ferromagnetic in r²SCAN, unlike the real metal; the moments lower that metal by about 8 meV per Sr atom), fcc Ir and rhombohedral Sb."], "caution": "Some of these results are doubtful; see the notes after them.", "values": {"formation_energy_eV_per_atom": -0.58, "energy_above_hull_meV_per_atom": 26, "cohesive_energy_eV_per_atom": 4.81, "band_gap_eV": 0.0, "states_at_fermi_level_per_eV_per_atom": 0.5, "unenhanced_sommerfeld_coefficient_mJ_per_K2_per_mol_of_atoms": 1.17, "density_g_per_cm3": 10.66, "volume_Å3_per_atom": 22.29, "magnetic_order": "none", "formation_energy_with_spin_orbit_eV_per_atom": -0.561, "band_gap_with_spin_orbit_eV": 0.0, "states_at_fermi_level_with_spin_orbit_per_eV_per_atom": 0.48, "dimensions_of_bonding": 3, "is_polar": false, "nearest_neighbours_Å": {"Ir–Sb": 2.63, "Sr–Ir": 3.18}, "neighbours": {"Sr": "9 Ir at 3.18 to 3.84 Å and 8 Sb at 3.44 to 3.61 Å [1 more Sb at 3.85 Å]", "Ir1": "5 Sb (2 at 2.63, 1 at 2.64 and 2 at 2.65 Å) and 4 Sr (2 at 3.51 and 2 at 3.59 Å)", "Ir2": "4 Sb (3 at 2.66 and 1 at 2.72 Å), 2 Ir at 2.92 Å and 4 Sr (1 at 3.18, 2 at 3.48 and 1 at 3.75 Å) [2 more Ir at 3.71 Å]", "Sb1": "5 Ir (1 at 2.64, 3 at 2.66 and 1 at 2.72 Å) and 4 Sr (2 at 3.47 and 2 at 3.61 Å) [1 more Sr at 3.85 Å]", "Sb2": "4 Ir (2 at 2.63 and 2 at 2.65 Å), 4 Sb (2 at 3.27 and 2 at 3.30 Å) and 4 Sr (2 at 3.44, 1 at 3.49 and 1 at 3.54 Å)"}, "lowest_mixture_of_other_formulas": [{"formula": "IrSb2", "space_group": "P2_1/c", "share_of_atoms": 0.36, "formation_energy_eV_per_atom": -0.434, "structure_is_from": "the Materials Project"}, {"formula": "Sr5Sb4", "space_group": "Cmce", "share_of_atoms": 0.36, "formation_energy_eV_per_atom": -1.251, "structure_is_by_analogy": true}, {"formula": "Ir", "share_of_atoms": 0.28}], "energy_above_that_mixture_meV_per_atom": 26}, "structure": {"cell": {"a": 4.7, "b": 4.602, "c": 10.313, "beta": 92.07}, "sites": [["Sr", "2e", 0.2399, 0.25, 0.2492], ["Ir", "2e", 0.2621, 0.25, 0.6218], ["Ir", "2e", 0.8101, 0.25, 0.0043], ["Sb", "2e", 0.2929, 0.25, 0.8775], ["Sb", "2e", 0.7525, 0.25, 0.5026]], "relaxed_in": "r²SCAN", "before_relaxation": {"source": "a calculated one from the Open Quantum Materials Database", "space_group": "P2_1/m", "cell": {"a": 4.746, "b": 4.63, "c": 10.391, "beta": 92.26}, "sites": [["Sr", "2e", 0.2408, 0.25, 0.2488], ["Ir", "2e", 0.2633, 0.25, 0.6224], ["Ir", "2e", 0.8111, 0.25, 0.0039], ["Sb", "2e", 0.2944, 0.25, 0.878], ["Sb", "2e", 0.7526, 0.25, 0.5032]]}}, "notes_on_the_results": {"notes": ["Started from a learned potential's guess instead, DFT relaxes the crystal into another form, which isn't clearly lower.", "Another structure of this formula, one from OQMD in space group P4/nmm, lies 2 meV per atom below the crystal, which counts as a tie, and has nearly the same volume.", "No lower state came from starting with parallel or opposed spins."]}, "run_times": {"relaxation_and_ground_state": ["The learned potential PET-MAD, first guess at the structure, which DFT may not use (10 atoms): 16 s on 4 vCPUs (AMD EPYC).", "Our DFT code, r²SCAN single point, 5 runs (10 atoms): from 12 s (144 k-points, light settings) to 16 s (50 k-points, spin-polarised) on 4 vCPUs (AMD EPYC), summing to 69 s.", "Our DFT code, r²SCAN single point, 18 runs: from 9 s (10 atoms, 144 k-points, spin-polarised, light settings) to 45 s (20 atoms, 72 k-points, spin-polarised, light settings) on 16 vCPUs (AMD EPYC), summing to 6.4 min.", "Our DFT code, r²SCAN relaxation, 13 runs: from 10 s (10 atoms, 384 k-points, 4 steps) to 88 s (20 atoms, 216 k-points, spin-polarised, 4 steps) on 16 vCPUs (AMD EPYC), summing to 7.1 min.", "Our DFT code, r²SCAN single point with band energies (10 atoms, 196 k-points, bands at 303 k-points): 13 s on 16 vCPUs (AMD EPYC).", "Our DFT code, r²SCAN single point with density of states (10 atoms, 96 k-points, 768-point k-mesh for the density of states): 16 s on 16 vCPUs (AMD EPYC).", "Our DFT code, r²SCAN+SOC single point with density of states (10 atoms, 96 k-points, 768-point k-mesh for the density of states): 49 s on 16 vCPUs (AMD EPYC).", "Together these used 4.1 vCPU-hours."]}}